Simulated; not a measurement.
{"formula": "Ca3MgIn", "space_group": "Cmcm", "property": "electric field gradients and quadrupole couplings", "method": {"name": "r²SCAN", "program": "dft", "known_error": "In our tests on 74 crystals, 83 quadrupole couplings of various elements lay typically 10% from the measured ones, and within 25% four times in five, though small ones can be far off."}, "notes": ["The gradients are for atoms at rest. Vzz is the tensor's principal value of largest size. A coupling is the size of eQVzz/h, for the isotope's tabulated quadrupole moment Q (Stone, IAEA, INDC(NDS)-0833, 2021). A site's number counts its element's sites in the structure's order.", "Spin–orbit coupling is left out, which can move the gradients at and beside In. In our tests it moved some heavy elements' by next to nothing, and Bi's in Bi₂Se₃ by over half."], "caution": "Some of these results are doubtful; see the notes after them.", "structure": {"cell": {"a": 5.508, "b": 20.999, "c": 5.508}, "sites": [["Ca", "4c", 0, 0.0682, 0.25], ["Ca", "4c", 0, 0.2499, 0.25], ["Ca", "4c", 0, 0.4324, 0.25], ["Mg", "4c", 0, 0.6576, 0.25], ["In", "4c", 0, 0.8418, 0.25]], "relaxed_in": "r²SCAN", "starting_structure": "a calculated one from the Alexandria database"}, "values": {"sites": {"Ca1": {"Vzz_1e21_V_per_m2": -0.48, "asymmetry": 0.34, "isotope": "43Ca", "quadrupole_coupling_size_MHz": 0.47, "highest_NQR_line_MHz": 0.099}, "Ca2": {"Vzz_1e21_V_per_m2": 0.03}, "Ca3": {"Vzz_1e21_V_per_m2": 0.42, "asymmetry": 0.43, "isotope": "43Ca", "quadrupole_coupling_size_MHz": 0.411, "highest_NQR_line_MHz": 0.086}, "Mg": {"Vzz_1e21_V_per_m2": -0.33, "asymmetry": 0.02, "isotope": "25Mg", "quadrupole_coupling_size_MHz": 1.57, "highest_NQR_line_MHz": 0.471}, "In": {"Vzz_1e21_V_per_m2": 2.19, "asymmetry": 0.04, "Vzz_axis": "along b", "isotope": "115In", "quadrupole_coupling_size_MHz": 40.9, "highest_NQR_line_MHz": 6.81}}}, "ground_state": {"method": "r²SCAN", "program": "dft", "energy_above_hull_meV_per_atom": 47, "magnetic_order": "none"}, "notes_on_the_results": {"notes": ["By Löwdin's projections, In's p orbital along the axis of Vzz holds 1.03 electrons, and the two across it 1.05 each on average. These counts move charge from anions to cations, so they compare only between sites with like neighbours, and to about 0.03 electron. In our tests an imbalance of under 0.2 electron followed the gradient poorly.", "At Ca1, Ca2, Ca3 and Mg, a coarser mesh of k-points may change the gradient by up to a quarter, or by 0.04 × 10²¹ V/m² where it is small.", "At Ca2 the asymmetry comes out as 0.53, and 43Ca's coupling and highest NQR line as 0.025 and 0.005 MHz. Only Vzz is given as a value, and it shows only that the gradient is near zero, since in a metal so small a one may be mostly the k-mesh's noise."]}, "run_times": {"this_property": ["r²SCAN single point with electric field gradients, 2 runs (10 atoms): 15 s (576 k-points) and 21 s (1,200 k-points) on 16 vCPUs (AMD EPYC).", "r²SCAN single point (10 atoms, 270 k-points): 31 s on 4 vCPUs (AMD EPYC).", "Together these used 12 vCPU-minutes."]}}